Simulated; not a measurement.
{"series": "HCl splitting across the bonds of hydrogenated amorphous silicon, with 10% H", "what_changes": "the bond", "about": "These values are gathered from the members' own records, and the series may have further members that aren't given here. A pair of members is compared in the methods that have both. The methods disagree on it if two put it in opposite orders, each by more than any stated margin, and it's otherwise too close to tell if one is within that margin. Signs are counted likewise. A percentage is null where the mean size is within the margin. Agreement between methods doesn't show that they're right.", "quantities": [{"quantity": "the lowest top over the free gas, in eV", "methods_and_checks": ["Plane-wave PAW DFT in VASP 6.6.1, at Γ, in periodic amorphous cells with no surface, which a learned potential quenched or annealed and DFT relaxed. The learned potential PET-MAD searched the bonds, and r²SCAN+rVV10 repeated a few. The other methods are single points at its structures. A molecule H–Y splits across a bond M–X, to give M–Y and X–H. It reacts, with no second one to help it, and energies have no zero-point term. A top is a path's highest saddle, and its barrier counts from the lowest minimum found before it, inside the film. A lowest value is among the few bonds that DFT repeated, and a typical one is a mean over about three near the potential's median. Energies over the free gas include the strain of making room in a cell of fixed volume, which a surface would spare, and which can outweigh the bonds' own energies in a dense film or for a large molecule. At a metal, Y usually ends among several cations, of which M is only one and needn't be the nearest, so a film's different bonds can give much the same products. In a silicate X may have no second Si, so that the reaction there cuts no bridge between two Si. These reactions missed our thin check against measurements: the lowest energies of reaction were about 1.1 eV (530%) too low, the measured ones lay between our lowest and typical ones, and one of three orders was wrong. In small molecules all four functionals put such tops about 0.2 eV (15%) under CCSD(T)'s, so their agreement doesn't bound the error. A typical value is also unsure by about 0.2 eV (11 to 27%), from the choice of bonds. In films with a metal, a harder search moved values by up to 0.4 eV (about half their size), and a large molecule's typical ones by far more."], "members": [{"member": "Si–H", "note": "The path's stretches weren't all joined by saddles' own descents, so it may have a further hump.", "r²SCAN+rVV10": 0.59, "r²SCAN": 0.89, "rev-vdW-DF2": 0.44, "PBE0-D3(BJ)": 0.57}, {"member": "Si–Si", "note": "Of the 6 bonds studied, the molecule falls apart with no barrier once it's put there at 1 and splits at another bond first at 1. The lowest start with no barrier lies about 1.0 eV over the free gas, in r²SCAN+rVV10. M and X stay bonded.", "r²SCAN": 0.22, "rev-vdW-DF2": -0.09, "PBE0-D3(BJ)": -0.07}]}, {"quantity": "the barrier at the bond with the lowest top, in eV", "methods_and_checks": ["Plane-wave PAW DFT in VASP 6.6.1, at Γ, in periodic amorphous cells with no surface, which a learned potential quenched or annealed and DFT relaxed. The learned potential PET-MAD searched the bonds, and r²SCAN+rVV10 repeated a few. The other methods are single points at its structures. A molecule H–Y splits across a bond M–X, to give M–Y and X–H. It reacts, with no second one to help it, and energies have no zero-point term. A top is a path's highest saddle, and its barrier counts from the lowest minimum found before it, inside the film. A lowest value is among the few bonds that DFT repeated, and a typical one is a mean over about three near the potential's median. Energies over the free gas include the strain of making room in a cell of fixed volume, which a surface would spare, and which can outweigh the bonds' own energies in a dense film or for a large molecule. At a metal, Y usually ends among several cations, of which M is only one and needn't be the nearest, so a film's different bonds can give much the same products. In a silicate X may have no second Si, so that the reaction there cuts no bridge between two Si. These reactions missed our thin check against measurements: the lowest energies of reaction were about 1.1 eV (530%) too low, the measured ones lay between our lowest and typical ones, and one of three orders was wrong. In small molecules all four functionals put such tops about 0.2 eV (15%) under CCSD(T)'s, so their agreement doesn't bound the error. A typical value is also unsure by about 0.2 eV (11 to 27%), from the choice of bonds. In films with a metal, a harder search moved values by up to 0.4 eV (about half their size), and a large molecule's typical ones by far more."], "members": [{"member": "Si–H", "note": "The path's stretches weren't all joined by saddles' own descents, so it may have a further hump.", "r²SCAN+rVV10": 1.02, "r²SCAN": 1.03, "rev-vdW-DF2": 0.9, "PBE0-D3(BJ)": 1.03}, {"member": "Si–Si", "note": "Of the 6 bonds studied, the molecule falls apart with no barrier once it's put there at 1 and splits at another bond first at 1. M and X stay bonded.", "r²SCAN+rVV10": 0.11, "r²SCAN": 0.12, "rev-vdW-DF2": 0.07, "PBE0-D3(BJ)": 0.18}], "agreement": {"margin": 0.1, "all methods": {"on_each_member's_sign": {"agree": 1, "disagree": 0, "too_close_to_tell": 1}, "on_each_pair's_order": {"agree": 1, "disagree": 0}}, "r²SCAN against r²SCAN+rVV10": {"on_each_member's_sign": {"agree": 2, "disagree": 0}, "on_each_pair's_order": {"agree": 1, "disagree": 0}, "mean_difference": 0.01, "mean_absolute_difference_as_percent_of_the_mean_size": 1.8, "mean_absolute_difference_in_changes_between_members_as_percent_of_their_mean_size": 0.0}, "rev-vdW-DF2 against r²SCAN+rVV10": {"on_each_member's_sign": {"agree": 1, "disagree": 0, "too_close_to_tell": 1}, "on_each_pair's_order": {"agree": 1, "disagree": 0}, "mean_difference": -0.08, "mean_absolute_difference_as_percent_of_the_mean_size": 14.2, "mean_absolute_difference_in_changes_between_members_as_percent_of_their_mean_size": 8.8}, "PBE0-D3(BJ) against r²SCAN+rVV10": {"on_each_member's_sign": {"agree": 2, "disagree": 0}, "on_each_pair's_order": {"agree": 1, "disagree": 0}, "mean_difference": 0.04, "mean_absolute_difference_as_percent_of_the_mean_size": 7.1, "mean_absolute_difference_in_changes_between_members_as_percent_of_their_mean_size": 6.6}}}, {"quantity": "the lowest energy of reaction, in eV", "methods_and_checks": ["Plane-wave PAW DFT in VASP 6.6.1, at Γ, in periodic amorphous cells with no surface, which a learned potential quenched or annealed and DFT relaxed. The learned potential PET-MAD searched the bonds, and r²SCAN+rVV10 repeated a few. The other methods are single points at its structures. A molecule H–Y splits across a bond M–X, to give M–Y and X–H. It reacts, with no second one to help it, and energies have no zero-point term. A top is a path's highest saddle, and its barrier counts from the lowest minimum found before it, inside the film. A lowest value is among the few bonds that DFT repeated, and a typical one is a mean over about three near the potential's median. Energies over the free gas include the strain of making room in a cell of fixed volume, which a surface would spare, and which can outweigh the bonds' own energies in a dense film or for a large molecule. At a metal, Y usually ends among several cations, of which M is only one and needn't be the nearest, so a film's different bonds can give much the same products. In a silicate X may have no second Si, so that the reaction there cuts no bridge between two Si. These reactions missed our thin check against measurements: the lowest energies of reaction were about 1.1 eV (530%) too low, the measured ones lay between our lowest and typical ones, and one of three orders was wrong. In small molecules all four functionals put such tops about 0.2 eV (15%) under CCSD(T)'s, so their agreement doesn't bound the error. A typical value is also unsure by about 0.2 eV (11 to 27%), from the choice of bonds. In films with a metal, a harder search moved values by up to 0.4 eV (about half their size), and a large molecule's typical ones by far more."], "members": [{"member": "Si–H", "r²SCAN+rVV10": -0.92, "r²SCAN": -0.74, "rev-vdW-DF2": -0.94, "PBE0-D3(BJ)": -0.9}, {"member": "Si–Si", "r²SCAN+rVV10": -1.74, "r²SCAN": -1.48, "rev-vdW-DF2": -1.64, "PBE0-D3(BJ)": -1.94}], "agreement": {"margin": 0.1, "all methods": {"on_each_member's_sign": {"agree": 2, "disagree": 0}, "on_each_pair's_order": {"agree": 1, "disagree": 0}}, "r²SCAN against r²SCAN+rVV10": {"on_each_member's_sign": {"agree": 2, "disagree": 0}, "on_each_pair's_order": {"agree": 1, "disagree": 0}, "mean_difference": 0.22, "mean_absolute_difference_as_percent_of_the_mean_size": 16.5, "mean_absolute_difference_in_changes_between_members_as_percent_of_their_mean_size": 9.8}, "rev-vdW-DF2 against r²SCAN+rVV10": {"on_each_member's_sign": {"agree": 2, "disagree": 0}, "on_each_pair's_order": {"agree": 1, "disagree": 0}, "mean_difference": 0.04, "mean_absolute_difference_as_percent_of_the_mean_size": 4.5, "mean_absolute_difference_in_changes_between_members_as_percent_of_their_mean_size": 14.6}, "PBE0-D3(BJ) against r²SCAN+rVV10": {"on_each_member's_sign": {"agree": 2, "disagree": 0}, "on_each_pair's_order": {"agree": 1, "disagree": 0}, "mean_difference": -0.09, "mean_absolute_difference_as_percent_of_the_mean_size": 8.3, "mean_absolute_difference_in_changes_between_members_as_percent_of_their_mean_size": 26.8}}}, {"quantity": "a typical top over the free gas, in eV", "methods_and_checks": ["Plane-wave PAW DFT in VASP 6.6.1, at Γ, in periodic amorphous cells with no surface, which a learned potential quenched or annealed and DFT relaxed. The learned potential PET-MAD searched the bonds, and r²SCAN+rVV10 repeated a few. The other methods are single points at its structures. A molecule H–Y splits across a bond M–X, to give M–Y and X–H. It reacts, with no second one to help it, and energies have no zero-point term. A top is a path's highest saddle, and its barrier counts from the lowest minimum found before it, inside the film. A lowest value is among the few bonds that DFT repeated, and a typical one is a mean over about three near the potential's median. Energies over the free gas include the strain of making room in a cell of fixed volume, which a surface would spare, and which can outweigh the bonds' own energies in a dense film or for a large molecule. At a metal, Y usually ends among several cations, of which M is only one and needn't be the nearest, so a film's different bonds can give much the same products. In a silicate X may have no second Si, so that the reaction there cuts no bridge between two Si. These reactions missed our thin check against measurements: the lowest energies of reaction were about 1.1 eV (530%) too low, the measured ones lay between our lowest and typical ones, and one of three orders was wrong. In small molecules all four functionals put such tops about 0.2 eV (15%) under CCSD(T)'s, so their agreement doesn't bound the error. A typical value is also unsure by about 0.2 eV (11 to 27%), from the choice of bonds. In films with a metal, a harder search moved values by up to 0.4 eV (about half their size), and a large molecule's typical ones by far more."], "members": [{"member": "Si–H", "note": "It's over 3 bonds.", "r²SCAN+rVV10": 1.29, "r²SCAN": 1.59, "rev-vdW-DF2": 1.1, "PBE0-D3(BJ)": 1.15}, {"member": "Si–Si", "note": "It's over 2 bonds. The potential found a path of this reaction's own at only 7 of 24 random bonds. Of the 3 typical bonds studied, the molecule splits at another bond first at 1. M and X stay bonded at 1 of them.", "r²SCAN+rVV10": 0.8, "r²SCAN": 1.1, "rev-vdW-DF2": 0.64, "PBE0-D3(BJ)": 0.7}], "agreement": {"margin": 0.1, "all methods": {"on_each_member's_sign": {"agree": 2, "disagree": 0}, "on_each_pair's_order": {"agree": 1, "disagree": 0}}, "r²SCAN against r²SCAN+rVV10": {"on_each_member's_sign": {"agree": 2, "disagree": 0}, "on_each_pair's_order": {"agree": 1, "disagree": 0}, "mean_difference": 0.3, "mean_absolute_difference_as_percent_of_the_mean_size": 28.7, "mean_absolute_difference_in_changes_between_members_as_percent_of_their_mean_size": 0.0}, "rev-vdW-DF2 against r²SCAN+rVV10": {"on_each_member's_sign": {"agree": 2, "disagree": 0}, "on_each_pair's_order": {"agree": 1, "disagree": 0}, "mean_difference": -0.175, "mean_absolute_difference_as_percent_of_the_mean_size": 16.7, "mean_absolute_difference_in_changes_between_members_as_percent_of_their_mean_size": 6.1}, "PBE0-D3(BJ) against r²SCAN+rVV10": {"on_each_member's_sign": {"agree": 2, "disagree": 0}, "on_each_pair's_order": {"agree": 1, "disagree": 0}, "mean_difference": -0.12, "mean_absolute_difference_as_percent_of_the_mean_size": 11.5, "mean_absolute_difference_in_changes_between_members_as_percent_of_their_mean_size": 8.2}}}, {"quantity": "a typical barrier, in eV", "methods_and_checks": ["Plane-wave PAW DFT in VASP 6.6.1, at Γ, in periodic amorphous cells with no surface, which a learned potential quenched or annealed and DFT relaxed. The learned potential PET-MAD searched the bonds, and r²SCAN+rVV10 repeated a few. The other methods are single points at its structures. A molecule H–Y splits across a bond M–X, to give M–Y and X–H. It reacts, with no second one to help it, and energies have no zero-point term. A top is a path's highest saddle, and its barrier counts from the lowest minimum found before it, inside the film. A lowest value is among the few bonds that DFT repeated, and a typical one is a mean over about three near the potential's median. Energies over the free gas include the strain of making room in a cell of fixed volume, which a surface would spare, and which can outweigh the bonds' own energies in a dense film or for a large molecule. At a metal, Y usually ends among several cations, of which M is only one and needn't be the nearest, so a film's different bonds can give much the same products. In a silicate X may have no second Si, so that the reaction there cuts no bridge between two Si. These reactions missed our thin check against measurements: the lowest energies of reaction were about 1.1 eV (530%) too low, the measured ones lay between our lowest and typical ones, and one of three orders was wrong. In small molecules all four functionals put such tops about 0.2 eV (15%) under CCSD(T)'s, so their agreement doesn't bound the error. A typical value is also unsure by about 0.2 eV (11 to 27%), from the choice of bonds. In films with a metal, a harder search moved values by up to 0.4 eV (about half their size), and a large molecule's typical ones by far more."], "members": [{"member": "Si–H", "note": "It's over 3 bonds.", "r²SCAN+rVV10": 0.26, "r²SCAN": 0.28, "rev-vdW-DF2": 0.13, "PBE0-D3(BJ)": 0.31}, {"member": "Si–Si", "note": "It's over 2 bonds. The potential found a path of this reaction's own at only 7 of 24 random bonds. Of the 3 typical bonds studied, the molecule splits at another bond first at 1. M and X stay bonded at 1 of them.", "r²SCAN+rVV10": 0.55, "r²SCAN": 0.56, "rev-vdW-DF2": 0.46, "PBE0-D3(BJ)": 0.58}], "agreement": {"margin": 0.1, "all methods": {"on_each_member's_sign": {"agree": 2, "disagree": 0}, "on_each_pair's_order": {"agree": 1, "disagree": 0}}, "r²SCAN against r²SCAN+rVV10": {"on_each_member's_sign": {"agree": 2, "disagree": 0}, "on_each_pair's_order": {"agree": 1, "disagree": 0}, "mean_difference": 0.015, "mean_absolute_difference_as_percent_of_the_mean_size": 3.7, "mean_absolute_difference_in_changes_between_members_as_percent_of_their_mean_size": 3.4}, "rev-vdW-DF2 against r²SCAN+rVV10": {"on_each_member's_sign": {"agree": 2, "disagree": 0}, "on_each_pair's_order": {"agree": 1, "disagree": 0}, "mean_difference": -0.11, "mean_absolute_difference_as_percent_of_the_mean_size": 27.2, "mean_absolute_difference_in_changes_between_members_as_percent_of_their_mean_size": 13.8}, "PBE0-D3(BJ) against r²SCAN+rVV10": {"on_each_member's_sign": {"agree": 2, "disagree": 0}, "on_each_pair's_order": {"agree": 1, "disagree": 0}, "mean_difference": 0.04, "mean_absolute_difference_as_percent_of_the_mean_size": 9.9, "mean_absolute_difference_in_changes_between_members_as_percent_of_their_mean_size": 6.9}}}, {"quantity": "a typical energy of reaction, in eV", "methods_and_checks": ["Plane-wave PAW DFT in VASP 6.6.1, at Γ, in periodic amorphous cells with no surface, which a learned potential quenched or annealed and DFT relaxed. The learned potential PET-MAD searched the bonds, and r²SCAN+rVV10 repeated a few. The other methods are single points at its structures. A molecule H–Y splits across a bond M–X, to give M–Y and X–H. It reacts, with no second one to help it, and energies have no zero-point term. A top is a path's highest saddle, and its barrier counts from the lowest minimum found before it, inside the film. A lowest value is among the few bonds that DFT repeated, and a typical one is a mean over about three near the potential's median. Energies over the free gas include the strain of making room in a cell of fixed volume, which a surface would spare, and which can outweigh the bonds' own energies in a dense film or for a large molecule. At a metal, Y usually ends among several cations, of which M is only one and needn't be the nearest, so a film's different bonds can give much the same products. In a silicate X may have no second Si, so that the reaction there cuts no bridge between two Si. These reactions missed our thin check against measurements: the lowest energies of reaction were about 1.1 eV (530%) too low, the measured ones lay between our lowest and typical ones, and one of three orders was wrong. In small molecules all four functionals put such tops about 0.2 eV (15%) under CCSD(T)'s, so their agreement doesn't bound the error. A typical value is also unsure by about 0.2 eV (11 to 27%), from the choice of bonds. In films with a metal, a harder search moved values by up to 0.4 eV (about half their size), and a large molecule's typical ones by far more."], "members": [{"member": "Si–H", "note": "It's over 3 bonds.", "r²SCAN+rVV10": -0.3, "r²SCAN": -0.11, "rev-vdW-DF2": -0.37, "PBE0-D3(BJ)": -0.35}, {"member": "Si–Si", "note": "It's over 3 bonds. The potential found a path of this reaction's own at only 7 of 24 random bonds. M and X stay bonded at 1 of them.", "r²SCAN": 0.69, "rev-vdW-DF2": 0.31, "PBE0-D3(BJ)": 0.2}]}]}